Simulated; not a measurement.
{"formula": "Rb2KH3", "space_group": "Immm", "property": "phonon spectrum", "method": {"name": "harmonic phonons by finite displacements in r²SCAN+rVV10", "program": "The DFT code for the forces and phonopy 4.13 for the interpolation, with our own scripts for the force constants and sums", "known_error": "In our tests of r²SCAN on insulators without moments, the highest optical frequency at Γ, without any longitudinal shift, was typically 1.3% from the measured one (91 crystals) and the entropy at 298 K 1.2% (62), with nine in ten within about 6 and 4%, but one soft polar mode was 30% too low."}, "notes": ["The force constants are from frozen waves at 21 distinct wavevectors, on a superlattice that is at least 24 Å across.", "The LO–TO splitting is from Born charges and ε∞ found by perturbation theory with r²SCAN.", "The optical frequencies at Γ are without the shift of the longitudinal modes.", "The sums over the modes are given whether or not the crystal survives to each temperature, and leave out anharmonicity and thermal expansion.", "An instability between the calculated wavevectors could be missed, as could a weak one to a uniform strain.", "The Debye temperature is that of a Debye spectrum with the same mean frequency, and can lie far from the usual one, which rests on the sound waves.", "The dispersion's lines are in the reciprocal axes of the conventional cell, and run from Γ up to the wave that doubles the primitive cell. A point with * is interpolated, which is least sure for the lowest branches, and can make a real mode imaginary. At ζ = 0 the longitudinal modes have their shift for that direction.", "Wavevectors q are in the reciprocal axes of the conventional cell.", "The remaining notes are on the crystal's structure and ground state.", "The gap in r²SCAN+rVV10 is typically 20 to 30% too narrow, by our tests."], "values": {"has_imaginary_modes": false, "highest_frequency_cm-1": 789, "optical_frequencies_at_gamma_cm-1": [57, 78, 79, 81, 103, 109, 428, 461, 475, 494, 591, 599, 606, 656, 679], "highest_longitudinal_frequency_at_gamma_cm-1": 789, "frequencies_at_zone_boundary_cm-1": {"q = (0, 1/2, 1/2)": [43, 50, 51, 58, 66, 75, 79, 102, 116, 475, 486, 489, 521, 569, 587, 709, 759, 776], "q = (0, 0, 1)": [44, 47, 49, 52, 54, 70, 73, 96, 109, 438, 476, 488, 527, 561, 584, 637, 741, 779], "q = (1/2, 0, 1/2)": [52, 55, 58, 60, 69, 84, 88, 110, 123, 450, 510, 530, 567, 570, 580, 630, 674, 722], "q = (1/2, 1/2, 0)": [59, 61, 62, 72, 72, 83, 104, 105, 126, 449, 519, 565, 577, 587, 595, 663, 672, 772]}, "dispersion_cm-1": {"(ζ, 0, 0)": {"ζ = 0": [0, 0, 0, 57, 78, 79, 81, 103, 109, 428, 475, 494, 570, 599, 606, 656, 679, 784], "ζ = 1/4*": [36, 42, 58, 67, 71, 73, 97, 103, 108, 442, 493, 547, 585, 591, 601, 618, 636, 770], "ζ = 1/2*": [53, 55, 59, 59, 67, 85, 88, 111, 123, 450, 507, 551, 559, 567, 581, 638, 650, 734], "ζ = 3/4*": [43, 45, 49, 54, 66, 79, 102, 105, 106, 440, 498, 526, 536, 560, 616, 623, 711, 712], "ζ = 1": [44, 47, 49, 52, 54, 70, 73, 96, 109, 438, 476, 488, 527, 561, 584, 637, 741, 779]}, "(0, ζ, 0)": {"ζ = 0": [0, 0, 0, 57, 78, 79, 81, 104, 109, 461, 475, 494, 548, 591, 606, 656, 679, 789], "ζ = 1/4*": [24, 24, 49, 56, 74, 75, 77, 107, 112, 470, 486, 494, 521, 588, 589, 688, 722, 779], "ζ = 1/2*": [40, 42, 53, 60, 65, 75, 82, 107, 112, 484, 484, 492, 505, 571, 586, 707, 762, 775], "ζ = 3/4*": [47, 48, 50, 53, 55, 73, 81, 103, 108, 454, 482, 489, 517, 563, 584, 668, 754, 788], "ζ = 1": [44, 47, 49, 52, 54, 70, 73, 96, 109, 438, 476, 488, 527, 561, 584, 637, 741, 779]}, "(0, 0, ζ)": {"ζ = 0": [0, 0, 0, 57, 78, 79, 81, 103, 109, 428, 461, 494, 591, 599, 606, 656, 667, 789], "ζ = 1/4*": [12, 16, 22, 56, 76, 77, 78, 104, 108, 430, 462, 493, 588, 590, 617, 621, 695, 787], "ζ = 1/2*": [24, 30, 42, 55, 69, 71, 76, 105, 106, 434, 467, 492, 575, 577, 588, 628, 720, 784], "ζ = 3/4*": [36, 41, 52, 54, 60, 67, 74, 100, 108, 437, 473, 489, 541, 565, 585, 634, 736, 781], "ζ = 1": [44, 47, 49, 52, 54, 70, 73, 96, 109, 438, 476, 488, 527, 561, 584, 637, 741, 779]}}, "density_of_states": {"bin_width_cm-1": 40, "percent_of_modes": [2, 31, 15, 1, 0, 0, 0, 0, 0, 0, 0, 6, 7, 6, 13, 3, 4, 4, 4, 3]}, "mean_frequency_cm-1": 333, "mean_frequency_by_element_cm-1": {"Rb": 66, "K": 98, "H": 590}, "debye_temperature_of_the_mean_frequency_K": 639, "widest_gap_cm-1": 302, "branch_groups": [{"branches": 9, "range_cm-1": [0, 126], "kinetic_energy_percent": {"Rb": 66, "K": 33}}, {"branches": 9, "range_cm-1": [428, 789], "kinetic_energy_percent": {"H": 100}}], "zero_point_energy_meV_per_atom": 61.9, "vibrational_free_energy_meV_per_atom": {"50 K": 61, "100 K": 56, "200 K": 37, "298 K": 11, "600 K": -105, "1000 K": -314}, "vibrational_entropy_J_per_K_mol_atoms": {"50 K": 5.9, "100 K": 13.0, "200 K": 22.2, "298 K": 29.1, "600 K": 43.9, "1000 K": 56.0}, "isochoric_heat_capacity_J_per_K_mol_atoms": {"50 K": 8.6, "100 K": 11.5, "200 K": 15.6, "298 K": 19.0, "600 K": 23.0, "1000 K": 24.2}, "isochoric_specific_heat_at_298_K_J_per_g_K": 0.534, "mean_on_site_force_constant_N_per_m": {"Rb": 27, "K": 25, "H": 21}, "rms_displacement_along_one_axis_at_298_K_Å": {"Rb": 0.167, "K": 0.168, "H": 0.209}, "rms_displacement_along_one_axis_at_0_K_Å": {"Rb": 0.058, "K": 0.07, "H": 0.173}, "rms_displacement_by_axis_at_298_K_Å": {"Rb": {"a": 0.168, "b": 0.164, "c": 0.167}, "K": {"a": 0.164, "b": 0.175, "c": 0.164}, "H": {"a": 0.209, "b": 0.211, "c": 0.208}}}, "structure": {"cell": {"a": 4.117, "b": 5.854, "c": 12.408}, "sites": [["Rb", "4i", 0, 0, 0.3333], ["K", "2a", 0, 0, 0], ["H", "2d", 0.5, 0, 0.5], ["H", "4j", 0.5, 0, 0.1579]], "relaxed_in": "r²SCAN+rVV10", "starting_structure": "a calculated one from the Alexandria database"}, "ground_state": {"method": "r²SCAN+rVV10", "program": "dft", "energy_above_hull_meV_per_atom": 4, "magnetic_order": "none"}, "notes_on_the_results": {"notes": ["The zone's boundary is listed only where a wave doubles the cell. The softest mode there has 99% of its kinetic energy on Rb, and moves the atoms mostly along a. Rb moves furthest."]}, "run_times": {"this_property": ["r²SCAN+rVV10 single point, 54 runs: from 6 s (6 atoms, 72 k-points) to 33 s (18 atoms, 24 k-points) on 4 vCPUs, summing to 15 min.", "r²SCAN+rVV10 single point, 71 runs (36 atoms, 12 k-points): 7 to 37 s each on 16 vCPUs, summing to 19 min.", "r²SCAN DFPT permittivity and Born charges with their ground state (6 atoms, 64 k-points, further k-points of its own for the field's response): 17 s on 4 vCPUs (Intel Xeon).", "phonopy, phonon spectrum and thermal properties from given force constants (6 atoms): 3 s on 4 vCPUs (AMD EPYC).", "phonopy, phonon density of states from given force constants (6 atoms): 2 s on 4 vCPUs (AMD EPYC).", "phonopy, phonon dispersion from given force constants (6 atoms): 2 s on 4 vCPUs (AMD EPYC).", "Together these used 6.1 vCPU-hours."]}}